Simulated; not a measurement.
{"material": "amorphous Si₀.₆Mg₀.₄O₀.₉₇N₀.₄₂ on GaN", "family": "amorphous insulators on GaN and silicon carbide", "design": {"channel": "GaN", "host": "Si", "guest": "Mg", "share": 0.4, "nitrogen": 0.3}, "what": "one periodic stack of amorphous Si₀.₆Mg₀.₄O₀.₉₇N₀.₄₂ and GaN(0001), with two interfaces", "formula": "Ga120Mg23H18N146O61Si34", "method": "Quenched from the melt with the learned potential PET-MAD, and partly relaxed in r²SCAN with the channel's inner planes held. The barriers use this stack's line-up, HSE06 edges for the channel, and dielectric-dependent PBE0 edges for the vibrating glass. The channel is two mirrored halves, whose backs are capped with hydrogen and face each other across a gap.", "check_against_measurements": {"summary": "Barriers for holes were compared with 18 photoemission values from three groups, mostly of simple oxides on GaN. A change of insulator within one group's values was 0.63 eV off, against 1.03 eV for predicting no change, but among the metal oxides alone it was hardly better than predicting no change. Barriers for electrons failed the same check (1.6 eV off, no better than no change), and oxynitrides, the interface's own dipole and the other properties are unchecked.", "properties": {"barrier for holes": {"bar": "missed, with an error in a change of 0.63 eV, where 0.5 was allowed and predicting no change gives 1.03", "least_change_taken_as_resolved": "0.65 eV"}}, "failed": {"barrier for electrons": "an error in a change of 1.63 eV, against a bar of 0.50 and 1.60 for predicting no change"}}, "known_limit": "Against 12 measured cases on GaN and SiC, ten of this method's conduction edges were within about 0.8 eV, as often high as low. MgO's was about 3 eV too low, and that of an oxide of Al and Ti 1.5 eV too high. So a change in the barrier for electrons between insulators was no better than predicting none.", "caveats": ["By our own rule, a cell is partly crystallised if its cations' strongest Bragg peak is over half a perfect crystal's. Glassy ones have 0.15 to 0.4 of it, and some lie between.", "The hybrid's gaps of these glasses can miss those of real films by about 2 eV either way. Silica's is 9.9 eV against a measured 8.9 (Afanas'ev and Stesmans, 2000), and MgO's barriers on GaN are 2.3 eV for holes and 0.1 for electrons, against a measured 1.2 and 2.8 (Supardan and colleagues, 2019)."], "against_photoemission": "This very pair wasn't compared. In the check's SiO₂ on GaN, the barrier for holes is within 0.1 eV of the median of 2 series of measurements (whose values span 1.2 eV). Nitrogen moves the valence edge, and this design may miss by another amount.", "quench_ps": 13.8, "partly_crystallised": false, "strongest_bragg_peak_of_the_cations": 0.281, "barriers_ev": {"electrons": 1.944, "holes": 1.091}, "r2scan_gap_at_one_k_point_ev": 1.703, "largest_force_left_ev_angstrom": 0.102, "structure_from_learned_potential": {"lattice_angstrom": [[9.567, 5.524, 0.0], [-9.567, 5.524, 0.0], [0.0, 0.0, 47.141]], "sites_fractional": [["Ga", 0.0011, 0.5041, 0.5927], ["Ga", 0.1785, 0.8391, 0.5959], ["Ga", 0.0018, 0.0029, 0.5951], ["Ga", 0.1667, 0.3381, 0.587], ["Ga", 0.3333, 0.6733, 0.5969], ["Ga", 0.3312, 0.1748, 0.5946], ["Ga", 0.5153, 0.5142, 0.5977], ["Ga", 0.674, 0.8428, 0.5966], ["Ga", 0.5046, 0.0122, 0.5972], ["Ga", 0.6656, 0.3377, 0.5948], ["Ga", 0.8351, 0.6631, 0.597], ["Ga", 0.8422, 0.1764, 0.594], ["N", 0.1708, 0.6718, 0.5812], ["N", 0.337, 0.0063, 0.5814], ["N", 0.163, 0.1689, 0.5805], ["N", 0.3395, 0.5072, 0.5845], ["N", 0.502, 0.84, 0.5841], ["N", 0.4994, 0.3433, 0.5806], ["N", 0.6748, 0.677, 0.5816], ["N", 0.8378, 0.0056, 0.581], ["N", 0.6722, 0.1722, 0.5819], ["N", 0.834, 0.4999, 0.5803], ["N", 0.0063, 0.836, 0.5841], ["N", 0.0034, 0.3399, 0.5781], ["Ga", 0.1675, 0.6678, 0.54], ["Ga", 0.3341, 0.0004, 0.5404], ["Ga", 0.1663, 0.1647, 0.5389], ["Ga", 0.3375, 0.5034, 0.54], ["Ga", 0.5011, 0.8354, 0.5413], ["Ga", 0.5002, 0.3351, 0.5401], ["Ga", 0.6682, 0.6682, 0.5406], ["Ga", 0.8335, 0.0001, 0.54], ["Ga", 0.6668, 0.1674, 0.5404], ["Ga", 0.8325, 0.4997, 0.5397], ["Ga", 0.0005, 0.8326, 0.5412], ["Ga", 0.9982, 0.3335, 0.5378], ["N", 0.0, 0.5, 0.5265], ["N", 0.1667, 0.8333, 0.5265], ["N", 0.0, 0.0, 0.5265], ["N", 0.1667, 0.3333, 0.5265], ["N", 0.3333, 0.6667, 0.5265], ["N", 0.3333, 0.1667, 0.5265], ["N", 0.5, 0.5, 0.5265], ["N", 0.6667, 0.8333, 0.5265], ["N", 0.5, 0.0, 0.5265], ["N", 0.6667, 0.3333, 0.5265], ["N", 0.8333, 0.6667, 0.5265], ["N", 0.8333, 0.1667, 0.5265], ["Ga", 0.0, 0.5, 0.485], ["Ga", 0.1667, 0.8333, 0.485], ["Ga", 0.0, 0.0, 0.485], ["Ga", 0.1667, 0.3333, 0.485], ["Ga", 0.3333, 0.6667, 0.485], ["Ga", 0.3333, 0.1667, 0.485], ["Ga", 0.5, 0.5, 0.485], ["Ga", 0.6667, 0.8333, 0.485], ["Ga", 0.5, 0.0, 0.485], ["Ga", 0.6667, 0.3333, 0.485], ["Ga", 0.8333, 0.6667, 0.485], ["Ga", 0.8333, 0.1667, 0.485], ["N", 0.1667, 0.6667, 0.4714], ["N", 0.3333, 1.0, 0.4714], ["N", 0.1667, 0.1667, 0.4714], ["N", 0.3333, 0.5, 0.4714], ["N", 0.5, 0.8333, 0.4714], ["N", 0.5, 0.3333, 0.4714], ["N", 0.6667, 0.6667, 0.4714], ["N", 0.8333, 1.0, 0.4714], ["N", 0.6667, 0.1667, 0.4714], ["N", 0.8333, 0.5, 0.4714], ["N", 0.0, 0.8333, 0.4714], ["N", 1.0, 0.3333, 0.4714], ["Ga", 0.1667, 0.6667, 0.4299], ["Ga", 0.3333, 1.0, 0.4299], ["Ga", 0.1667, 0.1667, 0.4299], ["Ga", 0.3333, 0.5, 0.4299], ["Ga", 0.5, 0.8333, 0.4299], ["Ga", 0.5, 0.3333, 0.4299], ["Ga", 0.6667, 0.6667, 0.4299], ["Ga", 0.8333, 1.0, 0.4299], ["Ga", 0.6667, 0.1667, 0.4299], ["Ga", 0.8333, 0.5, 0.4299], ["Ga", 0.0, 0.8333, 0.4299], ["Ga", 1.0, 0.3333, 0.4299], ["N", 0.0, 0.5, 0.4163], ["N", 0.1667, 0.8333, 0.4163], ["N", 0.0, 0.0, 0.4163], ["N", 0.1667, 0.3333, 0.4163], ["N", 0.3333, 0.6667, 0.4163], ["N", 0.3333, 0.1667, 0.4163], ["N", 0.5, 0.5, 0.4163], ["N", 0.6667, 0.8333, 0.4163], ["N", 0.5, 0.0, 0.4163], ["N", 0.6667, 0.3333, 0.4163], ["N", 0.8333, 0.6667, 0.4163], ["N", 0.8333, 0.1667, 0.4163], ["Ga", 0.0, 0.5, 0.3748], ["Ga", 0.1667, 0.8333, 0.3748], ["Ga", 0.0, 0.0, 0.3748], ["Ga", 0.1667, 0.3333, 0.3748], ["Ga", 0.3333, 0.6667, 0.3748], ["Ga", 0.3333, 0.1667, 0.3748], ["Ga", 0.5, 0.5, 0.3748], ["Ga", 0.6667, 0.8333, 0.3748], ["Ga", 0.5, 0.0, 0.3748], ["Ga", 0.6667, 0.3333, 0.3748], ["Ga", 0.8333, 0.6667, 0.3748], ["Ga", 0.8333, 0.1667, 0.3748], ["N", 0.1667, 0.6667, 0.3612], ["N", 0.3333, 1.0, 0.3612], ["N", 0.1667, 0.1667, 0.3612], ["N", 0.3333, 0.5, 0.3612], ["N", 0.5, 0.8333, 0.3612], ["N", 0.5, 0.3333, 0.3612], ["N", 0.6667, 0.6667, 0.3612], ["N", 0.8333, 1.0, 0.3612], ["N", 0.6667, 0.1667, 0.3612], ["N", 0.8333, 0.5, 0.3612], ["N", 0.0, 0.8333, 0.3612], ["N", 1.0, 0.3333, 0.3612], ["H", 0.3333, 1.0, 0.3396], ["H", 0.1667, 0.1667, 0.3396], ["H", 0.3333, 0.5, 0.3396], ["H", 0.5, 0.8333, 0.3396], ["H", 0.6667, 0.6667, 0.3396], ["H", 0.6667, 0.1667, 0.3396], ["H", 0.8333, 0.5, 0.3396], ["H", 0.0, 0.8333, 0.3396], ["H", 1.0, 0.3333, 0.3396], ["Ga", 0.0024, 0.4982, 0.0027], ["Ga", 0.1637, 0.8284, 0.9987], ["Ga", 0.9949, 0.9941, 0.9991], ["Ga", 0.1702, 0.3392, 0.9912], ["Ga", 0.3392, 0.667, 0.9996], ["Ga", 0.3335, 0.1604, 0.9992], ["Ga", 0.4986, 0.4959, 0.0001], ["Ga", 0.6646, 0.8326, 0.0022], ["Ga", 0.4996, 0.9953, 0.0005], ["Ga", 0.6668, 0.332, 0.0031], ["Ga", 0.8339, 0.663, 0.0015], ["Ga", 0.8377, 0.1665, 0.0018], ["N", 0.1711, 0.667, 0.0129], ["N", 0.3302, 0.9944, 0.0134], ["N", 0.1658, 0.168, 0.0085], ["N", 0.3302, 0.4946, 0.0123], ["N", 0.4991, 0.832, 0.0149], ["N", 0.4969, 0.3289, 0.0139], ["N", 0.6657, 0.6635, 0.0131], ["N", 0.8339, 0.9972, 0.0154], ["N", 0.6671, 0.164, 0.0135], ["N", 0.8347, 0.4985, 0.0158], ["N", 0.0, 0.8317, 0.0134], ["N", 0.0085, 0.3332, 0.0126], ["Ga", 0.1683, 0.6678, 0.0548], ["Ga", 0.3326, 0.9991, 0.0548], ["Ga", 0.1664, 0.1684, 0.0531], ["Ga", 0.3314, 0.4982, 0.054], ["Ga", 0.4995, 0.833, 0.0557], ["Ga", 0.4991, 0.3328, 0.0553], ["Ga", 0.6663, 0.666, 0.0551], ["Ga", 0.8338, 0.9995, 0.0558], ["Ga", 0.6667, 0.1657, 0.0553], ["Ga", 0.8338, 0.5002, 0.0563], ["Ga", 0.0006, 0.8337, 0.0549], ["Ga", 0.0028, 0.3332, 0.0545], ["N", 0.0, 0.5, 0.0687], ["N", 0.1667, 0.8333, 0.0687], ["N", 0.0, 0.0, 0.0687], ["N", 0.1667, 0.3333, 0.0687], ["N", 0.3333, 0.6667, 0.0687], ["N", 0.3333, 0.1667, 0.0687], ["N", 0.5, 0.5, 0.0687], ["N", 0.6667, 0.8333, 0.0687], ["N", 0.5, 0.0, 0.0687], ["N", 0.6667, 0.3333, 0.0687], ["N", 0.8333, 0.6667, 0.0687], ["N", 0.8333, 0.1667, 0.0687], ["Ga", 0.0, 0.5, 0.1102], ["Ga", 0.1667, 0.8333, 0.1102], ["Ga", 0.0, 0.0, 0.1102], ["Ga", 0.1667, 0.3333, 0.1102], ["Ga", 0.3333, 0.6667, 0.1102], ["Ga", 0.3333, 0.1667, 0.1102], ["Ga", 0.5, 0.5, 0.1102], ["Ga", 0.6667, 0.8333, 0.1102], ["Ga", 0.5, 0.0, 0.1102], ["Ga", 0.6667, 0.3333, 0.1102], ["Ga", 0.8333, 0.6667, 0.1102], ["Ga", 0.8333, 0.1667, 0.1102], ["N", 0.1667, 0.6667, 0.1238], ["N", 0.3333, 1.0, 0.1238], ["N", 0.1667, 0.1667, 0.1238], ["N", 0.3333, 0.5, 0.1238], ["N", 0.5, 0.8333, 0.1238], ["N", 0.5, 0.3333, 0.1238], ["N", 0.6667, 0.6667, 0.1238], ["N", 0.8333, 1.0, 0.1238], ["N", 0.6667, 0.1667, 0.1238], ["N", 0.8333, 0.5, 0.1238], ["N", 0.0, 0.8333, 0.1238], ["N", 1.0, 0.3333, 0.1238], ["Ga", 0.1667, 0.6667, 0.1653], ["Ga", 0.3333, 1.0, 0.1653], ["Ga", 0.1667, 0.1667, 0.1653], ["Ga", 0.3333, 0.5, 0.1653], ["Ga", 0.5, 0.8333, 0.1653], ["Ga", 0.5, 0.3333, 0.1653], ["Ga", 0.6667, 0.6667, 0.1653], ["Ga", 0.8333, 1.0, 0.1653], ["Ga", 0.6667, 0.1667, 0.1653], ["Ga", 0.8333, 0.5, 0.1653], ["Ga", 0.0, 0.8333, 0.1653], ["Ga", 1.0, 0.3333, 0.1653], ["N", 0.0, 0.5, 0.1789], ["N", 0.1667, 0.8333, 0.1789], ["N", 0.0, 0.0, 0.1789], ["N", 0.1667, 0.3333, 0.1789], ["N", 0.3333, 0.6667, 0.1789], ["N", 0.3333, 0.1667, 0.1789], ["N", 0.5, 0.5, 0.1789], ["N", 0.6667, 0.8333, 0.1789], ["N", 0.5, 0.0, 0.1789], ["N", 0.6667, 0.3333, 0.1789], ["N", 0.8333, 0.6667, 0.1789], ["N", 0.8333, 0.1667, 0.1789], ["Ga", 0.0, 0.5, 0.2204], ["Ga", 0.1667, 0.8333, 0.2204], ["Ga", 0.0, 0.0, 0.2204], ["Ga", 0.1667, 0.3333, 0.2204], ["Ga", 0.3333, 0.6667, 0.2204], ["Ga", 0.3333, 0.1667, 0.2204], ["Ga", 0.5, 0.5, 0.2204], ["Ga", 0.6667, 0.8333, 0.2204], ["Ga", 0.5, 0.0, 0.2204], ["Ga", 0.6667, 0.3333, 0.2204], ["Ga", 0.8333, 0.6667, 0.2204], ["Ga", 0.8333, 0.1667, 0.2204], ["N", 0.1667, 0.6667, 0.234], ["N", 0.3333, 1.0, 0.234], ["N", 0.1667, 0.1667, 0.234], ["N", 0.3333, 0.5, 0.234], ["N", 0.5, 0.8333, 0.234], ["N", 0.5, 0.3333, 0.234], ["N", 0.6667, 0.6667, 0.234], ["N", 0.8333, 1.0, 0.234], ["N", 0.6667, 0.1667, 0.234], ["N", 0.8333, 0.5, 0.234], ["N", 0.0, 0.8333, 0.234], ["N", 1.0, 0.3333, 0.234], ["H", 0.3333, 1.0, 0.2556], ["H", 0.1667, 0.1667, 0.2556], ["H", 0.3333, 0.5, 0.2556], ["H", 0.5, 0.8333, 0.2556], ["H", 0.6667, 0.6667, 0.2556], ["H", 0.6667, 0.1667, 0.2556], ["H", 0.8333, 0.5, 0.2556], ["H", 0.0, 0.8333, 0.2556], ["H", 1.0, 0.3333, 0.2556], ["O", 0.6816, 0.367, 0.9643], ["O", 0.8624, 0.1504, 0.9641], ["Mg", 0.5144, 0.3309, 0.9406], ["O", 0.9197, 0.822, 0.7351], ["N", 0.8679, 0.0762, 0.7368], ["O", 0.6622, 0.7406, 0.8175], ["Mg", 0.8596, 0.1152, 0.888], ["O", 0.6074, 0.3654, 0.7661], ["N", 0.5526, 0.5399, 0.8598], ["Mg", 0.2577, 0.6797, 0.8197], ["O", 0.1327, 0.815, 0.96], ["O", 0.1499, 0.2097, 0.7524], ["Si", 0.6792, 0.5028, 0.6474], ["O", 0.7864, 0.1838, 0.8554], ["O", 0.9373, 0.9526, 0.9606], ["O", 0.8757, 0.0603, 0.6798], ["O", 0.1416, 0.1191, 0.7003], ["Si", 0.7571, 0.311, 0.8458], ["O", 0.993, 0.285, 0.9099], ["O", 0.3433, 0.6637, 0.7209], ["Si", 0.9916, 0.3496, 0.6496], ["Si", 0.5134, 0.3643, 0.8675], ["N", 0.0481, 0.8626, 0.9062], ["N", 0.5737, 0.9307, 0.8277], ["Si", 0.4795, 0.3333, 0.6939], ["Mg", 0.5579, 0.1141, 0.8862], ["O", 0.1944, 0.0375, 0.8674], ["Mg", 0.8744, 0.7811, 0.9346], ["O", 0.7052, 0.2439, 0.7097], ["Si", 0.7822, 0.3951, 0.694], ["O", 0.1149, 0.7414, 0.7353], ["O", 0.5678, 0.9298, 0.8886], ["N", 0.2804, 0.0402, 0.8135], ["Si", 0.9393, 0.601, 0.8264], ["O", 0.8516, 0.4633, 0.92], ["Si", 0.862, 0.0307, 0.6463], ["Si", 0.8331, 0.4877, 0.9525], ["N", 0.6216, 0.3392, 0.6335], ["Mg", 0.2007, 0.2055, 0.6629], ["Si", 0.7062, 0.4032, 0.7944], ["O", 0.5997, 0.5624, 0.7352], ["O", 0.3792, 0.2725, 0.8477], ["Si", 0.1822, 0.8708, 0.8043], ["N", 0.9021, 0.1903, 0.6321], ["O", 0.2365, 0.3852, 0.8875], ["O", 0.0335, 0.808, 0.6885], ["O", 0.9928, 0.9984, 0.6365], ["N", 0.2414, 0.4535, 0.8187], ["Mg", 0.201, 0.8422, 0.8708], ["Si", 0.052, 0.6854, 0.7017], ["Si", 0.2531, 0.7422, 0.6577], ["Si", 0.3248, 0.5233, 0.7867], ["N", 0.8972, 0.4738, 0.8504], ["O", 0.5118, 0.7042, 0.6787], ["N", 0.7506, 0.6586, 0.9019], ["O", 0.3119, 0.9458, 0.9195], ["O", 0.1857, 0.8144, 0.6367], ["Si", 0.0869, 0.024, 0.8937], ["Si", 0.6679, 0.6112, 0.8317], ["O", 0.1406, 0.6821, 0.9098], ["O", 0.1342, 0.367, 0.6662], ["N", 0.1419, 0.6321, 0.6825], ["Si", 0.6523, 0.7385, 0.6581], ["N", 0.7089, 0.8809, 0.6363], ["Si", 0.5863, 0.8231, 0.8041], ["Si", 0.4697, 0.187, 0.6434], ["Mg", 0.4768, 0.064, 0.8186], ["O", 0.3779, 0.3759, 0.6779], ["N", 0.5667, 0.5738, 0.6395], ["O", 0.482, 0.4804, 0.9605], ["N", 0.8369, 0.6293, 0.6359], ["Si", 0.0658, 0.8551, 0.7485], ["O", 0.3633, 0.712, 0.8554], ["O", 0.6309, 0.4783, 0.8123], ["O", 0.4604, 0.1826, 0.6797], ["N", 0.1083, 0.7413, 0.8307], ["O", 0.4048, 0.9716, 0.8589], ["O", 0.0561, 0.8417, 0.7824], ["Si", 0.0025, 0.2106, 0.7538], ["Si", 0.8207, 0.9994, 0.9517], ["Si", 0.2295, 0.158, 0.7296], ["Si", 0.5075, 0.4209, 0.7516], ["N", 0.3174, 0.1731, 0.6335], ["O", 0.5388, 0.1765, 0.9223], ["Mg", 0.041, 0.4783, 0.9239], ["O", 0.8388, 0.6344, 0.9621], ["Si", 0.2456, 0.1272, 0.8375], ["O", 0.499, 0.0595, 0.6351], ["Si", 0.3847, 0.5407, 0.9444], ["N", 0.5835, 0.928, 0.7189], ["O", 0.2045, 0.5436, 0.7702], ["O", 0.2034, 0.0073, 0.7414], ["N", 0.631, 0.3112, 0.8675], ["N", 0.6801, 0.2526, 0.8115], ["Mg", 0.3712, 0.5251, 0.6571], ["O", 0.2916, 0.8292, 0.7892], ["O", 0.8372, 0.6785, 0.8396], ["O", 0.9718, 0.4862, 0.9643], ["N", 0.9821, 0.25, 0.7892], ["O", 0.1439, 0.1518, 0.9158], ["Si", 0.1153, 0.2908, 0.8118], ["O", 0.3986, 0.4429, 0.7729], ["Mg", 0.8742, 0.8019, 0.8744], ["O", 0.3216, 0.6675, 0.6373], ["O", 0.3706, 0.151, 0.9606], ["O", 0.9512, 0.0039, 0.8759], ["Mg", 0.5367, 0.0651, 0.6953], ["O", 0.385, 0.6694, 0.9619], ["Si", 0.1525, 0.8158, 0.9263], ["O", 0.0321, 0.4781, 0.6292], ["Mg", 0.2824, 0.7335, 0.7538], ["O", 0.8899, 0.3561, 0.6754], ["Mg", 0.9978, 0.8092, 0.6491], ["O", 0.4819, 0.9772, 0.9615], ["O", 0.4336, 0.6889, 0.7937], ["Mg", 0.8033, 0.5082, 0.8855], ["N", 0.6604, 0.4482, 0.6848], ["O", 0.6729, 0.8663, 0.9638], ["Mg", 0.9969, 0.4454, 0.7727], ["Mg", 0.5616, 0.835, 0.9265], ["O", 0.0176, 0.3457, 0.7338], ["N", 0.8839, 0.5236, 0.7928], ["Mg", 0.1652, 0.4858, 0.7055], ["O", 0.3922, 0.8572, 0.6794], ["Mg", 0.9374, 0.949, 0.7029], ["O", 0.8945, 0.5439, 0.7106], ["Si", 0.424, 0.0581, 0.9423], ["N", 0.2129, 0.3976, 0.947], ["N", 0.4726, 0.6246, 0.9139], ["Si", 0.5794, 0.5788, 0.8979], ["Si", 0.4618, 0.7848, 0.7012], ["Mg", 0.7666, 0.6485, 0.7139], ["O", 0.7818, 0.9773, 0.9189], ["Si", 0.1482, 0.3046, 0.9148], ["Mg", 0.7601, 0.1117, 0.8106], ["N", 0.4062, 0.2855, 0.7277], ["O", 0.7701, 0.7688, 0.682], ["Si", 0.4841, 0.8766, 0.8589], ["N", 0.6754, 0.9367, 0.7785], ["Si", 0.7022, 0.9669, 0.7449], ["Mg", 0.8619, 0.1967, 0.7044], ["O", 0.1254, 0.1665, 0.8264], ["O", 0.5, 0.3972, 0.902], ["Mg", 0.3452, 0.5265, 0.8621]]}, "structure_after_r2scan": {"lattice_angstrom": [[9.567, 5.524, 0.0], [-9.567, 5.524, 0.0], [0.0, 0.0, 47.141]], "sites_fractional": [["Ga", 0.9992, 0.5021, 0.593], ["Ga", 0.1764, 0.8377, 0.5962], ["Ga", 1.0, 0.0015, 0.5954], ["Ga", 0.1651, 0.3365, 0.5879], ["Ga", 0.3313, 0.6721, 0.5972], ["Ga", 0.3292, 0.1733, 0.5949], ["Ga", 0.5136, 0.513, 0.5982], ["Ga", 0.672, 0.8416, 0.5969], ["Ga", 0.5023, 0.0112, 0.5973], ["Ga", 0.6638, 0.3363, 0.5953], ["Ga", 0.8324, 0.6613, 0.5975], ["Ga", 0.8405, 0.1746, 0.5943], ["N", 0.1688, 0.6702, 0.5814], ["N", 0.3349, 0.0049, 0.5814], ["N", 0.1611, 0.1675, 0.5805], ["N", 0.338, 0.5061, 0.5846], ["N", 0.5002, 0.8392, 0.5842], ["N", 0.4982, 0.3424, 0.5808], ["N", 0.6727, 0.676, 0.5818], ["N", 0.8362, 0.0041, 0.5811], ["N", 0.6705, 0.1712, 0.5821], ["N", 0.8323, 0.4987, 0.5806], ["N", 0.0044, 0.8345, 0.5842], ["N", 0.002, 0.3384, 0.5784], ["Ga", 0.1672, 0.6676, 0.5402], ["Ga", 0.3338, 0.0001, 0.5405], ["Ga", 0.166, 0.1648, 0.5391], ["Ga", 0.3371, 0.5031, 0.5403], ["Ga", 0.5008, 0.8353, 0.5415], ["Ga", 0.5001, 0.3351, 0.5404], ["Ga", 0.668, 0.6681, 0.5408], ["Ga", 0.8333, 1.0, 0.5402], ["Ga", 0.6666, 0.1673, 0.5406], ["Ga", 0.8322, 0.4996, 0.54], ["Ga", 0.0003, 0.8324, 0.5413], ["Ga", 0.9984, 0.3334, 0.5381], ["N", 0.0, 0.5, 0.5265], ["N", 0.1667, 0.8333, 0.5265], ["N", 0.0, 0.0, 0.5265], ["N", 0.1667, 0.3333, 0.5265], ["N", 0.3333, 0.6667, 0.5265], ["N", 0.3333, 0.1667, 0.5265], ["N", 0.5, 0.5, 0.5265], ["N", 0.6667, 0.8333, 0.5265], ["N", 0.5, 0.0, 0.5265], ["N", 0.6667, 0.3333, 0.5265], ["N", 0.8333, 0.6667, 0.5265], ["N", 0.8333, 0.1667, 0.5265], ["Ga", 0.0, 0.5, 0.485], ["Ga", 0.1667, 0.8333, 0.485], ["Ga", 0.0, 0.0, 0.485], ["Ga", 0.1667, 0.3333, 0.485], ["Ga", 0.3333, 0.6667, 0.485], ["Ga", 0.3333, 0.1667, 0.485], ["Ga", 0.5, 0.5, 0.485], ["Ga", 0.6667, 0.8333, 0.485], ["Ga", 0.5, 0.0, 0.485], ["Ga", 0.6667, 0.3333, 0.485], ["Ga", 0.8333, 0.6667, 0.485], ["Ga", 0.8333, 0.1667, 0.485], ["N", 0.1667, 0.6667, 0.4714], ["N", 0.3333, 1.0, 0.4714], ["N", 0.1667, 0.1667, 0.4714], ["N", 0.3333, 0.5, 0.4714], ["N", 0.5, 0.8333, 0.4714], ["N", 0.5, 0.3333, 0.4714], ["N", 0.6667, 0.6667, 0.4714], ["N", 0.8333, 1.0, 0.4714], ["N", 0.6667, 0.1667, 0.4714], ["N", 0.8333, 0.5, 0.4714], ["N", 0.0, 0.8333, 0.4714], ["N", 1.0, 0.3333, 0.4714], ["Ga", 0.1667, 0.6667, 0.4299], ["Ga", 0.3333, 1.0, 0.4299], ["Ga", 0.1667, 0.1667, 0.4299], ["Ga", 0.3333, 0.5, 0.4299], ["Ga", 0.5, 0.8333, 0.4299], ["Ga", 0.5, 0.3333, 0.4299], ["Ga", 0.6667, 0.6667, 0.4299], ["Ga", 0.8333, 1.0, 0.4299], ["Ga", 0.6667, 0.1667, 0.4299], ["Ga", 0.8333, 0.5, 0.4299], ["Ga", 0.0, 0.8333, 0.4299], ["Ga", 1.0, 0.3333, 0.4299], ["N", 0.0, 0.5, 0.4163], ["N", 0.1667, 0.8333, 0.4163], ["N", 0.0, 0.0, 0.4163], ["N", 0.1667, 0.3333, 0.4163], ["N", 0.3333, 0.6667, 0.4163], ["N", 0.3333, 0.1667, 0.4163], ["N", 0.5, 0.5, 0.4163], ["N", 0.6667, 0.8333, 0.4163], ["N", 0.5, 0.0, 0.4163], ["N", 0.6667, 0.3333, 0.4163], ["N", 0.8333, 0.6667, 0.4163], ["N", 0.8333, 0.1667, 0.4163], ["Ga", 0.0, 0.5, 0.3748], ["Ga", 0.1667, 0.8333, 0.3748], ["Ga", 0.0, 0.0, 0.3748], ["Ga", 0.1667, 0.3333, 0.3748], ["Ga", 0.3333, 0.6667, 0.3748], ["Ga", 0.3333, 0.1667, 0.3748], ["Ga", 0.5, 0.5, 0.3748], ["Ga", 0.6667, 0.8333, 0.3748], ["Ga", 0.5, 0.0, 0.3748], ["Ga", 0.6667, 0.3333, 0.3748], ["Ga", 0.8333, 0.6667, 0.3748], ["Ga", 0.8333, 0.1667, 0.3748], ["N", 0.1667, 0.6667, 0.3612], ["N", 0.3333, 1.0, 0.3612], ["N", 0.1667, 0.1667, 0.3612], ["N", 0.3333, 0.5, 0.3612], ["N", 0.5, 0.8333, 0.3612], ["N", 0.5, 0.3333, 0.3612], ["N", 0.6667, 0.6667, 0.3612], ["N", 0.8333, 1.0, 0.3612], ["N", 0.6667, 0.1667, 0.3612], ["N", 0.8333, 0.5, 0.3612], ["N", 0.0, 0.8333, 0.3612], ["N", 1.0, 0.3333, 0.3612], ["H", 0.3333, 1.0, 0.3396], ["H", 0.1667, 0.1667, 0.3396], ["H", 0.3333, 0.5, 0.3396], ["H", 0.5, 0.8333, 0.3396], ["H", 0.6667, 0.6667, 0.3396], ["H", 0.6667, 0.1667, 0.3396], ["H", 0.8333, 0.5, 0.3396], ["H", 0.0, 0.8333, 0.3396], ["H", 1.0, 0.3333, 0.3396], ["Ga", 0.002, 0.4973, 0.0017], ["Ga", 0.1633, 0.8278, 0.9987], ["Ga", 0.9942, 0.9935, 0.9995], ["Ga", 0.1713, 0.3383, 0.9917], ["Ga", 0.338, 0.6654, 1.0], ["Ga", 0.3337, 0.1597, 0.9992], ["Ga", 0.4984, 0.4952, 0.0003], ["Ga", 0.6637, 0.8315, 0.0028], ["Ga", 0.4984, 0.9937, 0.9999], ["Ga", 0.6667, 0.3319, 0.0028], ["Ga", 0.834, 0.663, 0.0013], ["Ga", 0.8362, 0.1658, 0.0019], ["N", 0.1699, 0.6656, 0.0128], ["N", 0.3301, 0.9934, 0.0133], ["N", 0.1659, 0.1665, 0.0092], ["N", 0.3306, 0.4939, 0.0129], ["N", 0.4982, 0.8315, 0.0151], ["N", 0.4971, 0.3284, 0.014], ["N", 0.666, 0.6629, 0.0133], ["N", 0.8333, 0.9971, 0.0157], ["N", 0.6653, 0.1632, 0.0134], ["N", 0.8351, 0.4983, 0.0155], ["N", 0.9998, 0.831, 0.0136], ["N", 0.0075, 0.3326, 0.0126], ["Ga", 0.1678, 0.6673, 0.0546], ["Ga", 0.3326, 0.9989, 0.0547], ["Ga", 0.1665, 0.1682, 0.053], ["Ga", 0.3315, 0.4981, 0.0541], ["Ga", 0.4992, 0.8332, 0.0557], ["Ga", 0.499, 0.3327, 0.0552], ["Ga", 0.6664, 0.6658, 0.0551], ["Ga", 0.8337, 0.9996, 0.0559], ["Ga", 0.6662, 0.1655, 0.0551], ["Ga", 0.8339, 0.5002, 0.056], ["Ga", 0.0004, 0.8336, 0.0549], ["Ga", 0.0028, 0.3335, 0.0543], ["N", 0.0, 0.5, 0.0687], ["N", 0.1667, 0.8333, 0.0687], ["N", 0.0, 0.0, 0.0687], ["N", 0.1667, 0.3333, 0.0687], ["N", 0.3333, 0.6667, 0.0687], ["N", 0.3333, 0.1667, 0.0687], ["N", 0.5, 0.5, 0.0687], ["N", 0.6667, 0.8333, 0.0687], ["N", 0.5, 0.0, 0.0687], ["N", 0.6667, 0.3333, 0.0687], ["N", 0.8333, 0.6667, 0.0687], ["N", 0.8333, 0.1667, 0.0687], ["Ga", 0.0, 0.5, 0.1102], ["Ga", 0.1667, 0.8333, 0.1102], ["Ga", 0.0, 0.0, 0.1102], ["Ga", 0.1667, 0.3333, 0.1102], ["Ga", 0.3333, 0.6667, 0.1102], ["Ga", 0.3333, 0.1667, 0.1102], ["Ga", 0.5, 0.5, 0.1102], ["Ga", 0.6667, 0.8333, 0.1102], ["Ga", 0.5, 0.0, 0.1102], ["Ga", 0.6667, 0.3333, 0.1102], ["Ga", 0.8333, 0.6667, 0.1102], ["Ga", 0.8333, 0.1667, 0.1102], ["N", 0.1667, 0.6667, 0.1238], ["N", 0.3333, 1.0, 0.1238], ["N", 0.1667, 0.1667, 0.1238], ["N", 0.3333, 0.5, 0.1238], ["N", 0.5, 0.8333, 0.1238], ["N", 0.5, 0.3333, 0.1238], ["N", 0.6667, 0.6667, 0.1238], ["N", 0.8333, 1.0, 0.1238], ["N", 0.6667, 0.1667, 0.1238], ["N", 0.8333, 0.5, 0.1238], ["N", 0.0, 0.8333, 0.1238], ["N", 1.0, 0.3333, 0.1238], ["Ga", 0.1667, 0.6667, 0.1653], ["Ga", 0.3333, 1.0, 0.1653], ["Ga", 0.1667, 0.1667, 0.1653], ["Ga", 0.3333, 0.5, 0.1653], ["Ga", 0.5, 0.8333, 0.1653], ["Ga", 0.5, 0.3333, 0.1653], ["Ga", 0.6667, 0.6667, 0.1653], ["Ga", 0.8333, 1.0, 0.1653], ["Ga", 0.6667, 0.1667, 0.1653], ["Ga", 0.8333, 0.5, 0.1653], ["Ga", 0.0, 0.8333, 0.1653], ["Ga", 1.0, 0.3333, 0.1653], ["N", 0.0, 0.5, 0.1789], ["N", 0.1667, 0.8333, 0.1789], ["N", 0.0, 0.0, 0.1789], ["N", 0.1667, 0.3333, 0.1789], ["N", 0.3333, 0.6667, 0.1789], ["N", 0.3333, 0.1667, 0.1789], ["N", 0.5, 0.5, 0.1789], ["N", 0.6667, 0.8333, 0.1789], ["N", 0.5, 0.0, 0.1789], ["N", 0.6667, 0.3333, 0.1789], ["N", 0.8333, 0.6667, 0.1789], ["N", 0.8333, 0.1667, 0.1789], ["Ga", 0.0, 0.5, 0.2204], ["Ga", 0.1667, 0.8333, 0.2204], ["Ga", 0.0, 0.0, 0.2204], ["Ga", 0.1667, 0.3333, 0.2204], ["Ga", 0.3333, 0.6667, 0.2204], ["Ga", 0.3333, 0.1667, 0.2204], ["Ga", 0.5, 0.5, 0.2204], ["Ga", 0.6667, 0.8333, 0.2204], ["Ga", 0.5, 0.0, 0.2204], ["Ga", 0.6667, 0.3333, 0.2204], ["Ga", 0.8333, 0.6667, 0.2204], ["Ga", 0.8333, 0.1667, 0.2204], ["N", 0.1667, 0.6667, 0.234], ["N", 0.3333, 1.0, 0.234], ["N", 0.1667, 0.1667, 0.234], ["N", 0.3333, 0.5, 0.234], ["N", 0.5, 0.8333, 0.234], ["N", 0.5, 0.3333, 0.234], ["N", 0.6667, 0.6667, 0.234], ["N", 0.8333, 1.0, 0.234], ["N", 0.6667, 0.1667, 0.234], ["N", 0.8333, 0.5, 0.234], ["N", 0.0, 0.8333, 0.234], ["N", 1.0, 0.3333, 0.234], ["H", 0.3333, 1.0, 0.2556], ["H", 0.1667, 0.1667, 0.2556], ["H", 0.3333, 0.5, 0.2556], ["H", 0.5, 0.8333, 0.2556], ["H", 0.6667, 0.6667, 0.2556], ["H", 0.6667, 0.1667, 0.2556], ["H", 0.8333, 0.5, 0.2556], ["H", 0.0, 0.8333, 0.2556], ["H", 1.0, 0.3333, 0.2556], ["O", 0.6814, 0.3672, 0.9641], ["O", 0.8483, 0.1452, 0.9642], ["Mg", 0.5143, 0.3296, 0.9401], ["O", 0.9144, 0.8177, 0.7357], ["N", 0.8598, 0.0697, 0.7374], ["O", 0.6639, 0.7355, 0.8167], ["Mg", 0.8551, 0.1132, 0.89], ["O", 0.5996, 0.3563, 0.7674], ["N", 0.5421, 0.5379, 0.8598], ["Mg", 0.2531, 0.6762, 0.8199], ["O", 0.1308, 0.8101, 0.9604], ["O", 0.1424, 0.2025, 0.7528], ["Si", 0.6747, 0.5003, 0.648], ["O", 0.7601, 0.1773, 0.8623], ["O", 0.933, 0.9528, 0.9616], ["O", 0.8747, 0.0575, 0.6802], ["O", 0.1377, 0.1151, 0.7007], ["Si", 0.7487, 0.3068, 0.8474], ["O", 0.9872, 0.2819, 0.9123], ["O", 0.3371, 0.6603, 0.7212], ["Si", 0.9874, 0.3465, 0.65], ["Si", 0.5026, 0.3623, 0.8678], ["N", 0.0363, 0.8625, 0.9081], ["N", 0.575, 0.9235, 0.8293], ["Si", 0.475, 0.3305, 0.6947], ["Mg", 0.5707, 0.1177, 0.8859], ["O", 0.1854, 0.0288, 0.8681], ["Mg", 0.8591, 0.7803, 0.9344], ["O", 0.6999, 0.2405, 0.7102], ["Si", 0.778, 0.3915, 0.6944], ["O", 0.11, 0.7374, 0.7355], ["O", 0.5557, 0.9185, 0.8906], ["N", 0.2742, 0.035, 0.8146], ["Si", 0.9344, 0.5933, 0.8272], ["O", 0.8464, 0.4675, 0.9191], ["Si", 0.859, 0.0278, 0.6467], ["Si", 0.8314, 0.4895, 0.9519], ["N", 0.6187, 0.3371, 0.634], ["Mg", 0.1967, 0.2033, 0.6636], ["Si", 0.7001, 0.3956, 0.7956], ["O", 0.595, 0.5546, 0.7362], ["O", 0.3648, 0.2683, 0.849], ["Si", 0.1771, 0.8662, 0.805], ["N", 0.8987, 0.1873, 0.6325], ["O", 0.2274, 0.3921, 0.8896], ["O", 0.0277, 0.8054, 0.6888], ["O", 0.9891, 0.9953, 0.6366], ["N", 0.2328, 0.4435, 0.8193], ["Mg", 0.2023, 0.8366, 0.8711], ["Si", 0.0469, 0.6828, 0.702], ["Si", 0.2479, 0.7393, 0.6579], ["Si", 0.3184, 0.5163, 0.7879], ["N", 0.8945, 0.4662, 0.8513], ["O", 0.5051, 0.7013, 0.6788], ["N", 0.7418, 0.6568, 0.9017], ["O", 0.3032, 0.9482, 0.9196], ["O", 0.1819, 0.8129, 0.6368], ["Si", 0.0805, 0.0219, 0.8943], ["Si", 0.6616, 0.6046, 0.8321], ["O", 0.1362, 0.6874, 0.9088], ["O", 0.1314, 0.3654, 0.6661], ["N", 0.1355, 0.6292, 0.6824], ["Si", 0.6469, 0.7361, 0.6587], ["N", 0.7053, 0.8787, 0.6368], ["Si", 0.5823, 0.8157, 0.8051], ["Si", 0.4659, 0.185, 0.6438], ["Mg", 0.4698, 0.0575, 0.8199], ["O", 0.3739, 0.3731, 0.6786], ["N", 0.5623, 0.5715, 0.6399], ["O", 0.483, 0.4796, 0.9609], ["N", 0.8321, 0.6276, 0.6364], ["Si", 0.0609, 0.8505, 0.749], ["O", 0.3544, 0.7086, 0.8562], ["O", 0.6241, 0.4698, 0.8134], ["O", 0.4562, 0.1803, 0.6801], ["N", 0.1026, 0.7356, 0.8311], ["O", 0.4054, 0.9705, 0.8593], ["O", 0.0513, 0.8356, 0.7828], ["Si", 0.9956, 0.2045, 0.7542], ["Si", 0.8144, 0.9961, 0.9523], ["Si", 0.224, 0.1528, 0.7302], ["Si", 0.5016, 0.4138, 0.7528], ["N", 0.3143, 0.1731, 0.6337], ["O", 0.5386, 0.1739, 0.922], ["Mg", 0.033, 0.4805, 0.9207], ["O", 0.8359, 0.6353, 0.9619], ["Si", 0.2364, 0.12, 0.8385], ["O", 0.4943, 0.0573, 0.6351], ["Si", 0.3821, 0.5365, 0.9451], ["N", 0.577, 0.9245, 0.7189], ["O", 0.2006, 0.5404, 0.7711], ["O", 0.1988, 0.0023, 0.7419], ["N", 0.6234, 0.316, 0.8674], ["N", 0.6763, 0.2453, 0.8129], ["Mg", 0.3654, 0.5207, 0.6577], ["O", 0.2886, 0.8267, 0.7899], ["O", 0.8295, 0.6674, 0.8413], ["O", 0.9702, 0.4874, 0.9633], ["N", 0.9737, 0.2418, 0.7896], ["O", 0.1418, 0.1526, 0.9158], ["Si", 0.1063, 0.2815, 0.8124], ["O", 0.3928, 0.4369, 0.7738], ["Mg", 0.867, 0.8019, 0.8746], ["O", 0.3162, 0.6645, 0.6375], ["O", 0.3729, 0.1509, 0.9609], ["O", 0.9464, 0.005, 0.8763], ["Mg", 0.5292, 0.0619, 0.696], ["O", 0.3817, 0.6657, 0.9625], ["Si", 0.1444, 0.8177, 0.9266], ["O", 0.0239, 0.474, 0.6296], ["Mg", 0.278, 0.7299, 0.7545], ["O", 0.886, 0.351, 0.6761], ["Mg", 0.9951, 0.8072, 0.6494], ["O", 0.4766, 0.9716, 0.9609], ["O", 0.4272, 0.6805, 0.7961], ["Mg", 0.7946, 0.5105, 0.8846], ["N", 0.6562, 0.4452, 0.6854], ["O", 0.6683, 0.8609, 0.9644], ["Mg", 0.9915, 0.4397, 0.774], ["Mg", 0.5469, 0.8287, 0.9285], ["O", 0.0115, 0.3399, 0.7343], ["N", 0.8769, 0.5165, 0.7938], ["Mg", 0.1575, 0.4826, 0.7061], ["O", 0.386, 0.8541, 0.6794], ["Mg", 0.9341, 0.944, 0.7033], ["O", 0.8907, 0.5402, 0.7109], ["Si", 0.4216, 0.0564, 0.9417], ["N", 0.2132, 0.3904, 0.9491], ["N", 0.4667, 0.6224, 0.9149], ["Si", 0.5708, 0.5773, 0.898], ["Si", 0.4549, 0.7815, 0.7014], ["Mg", 0.7608, 0.6442, 0.7147], ["O", 0.7785, 0.9693, 0.9196], ["Si", 0.1435, 0.3038, 0.9166], ["Mg", 0.7491, 0.1026, 0.8087], ["N", 0.4007, 0.28, 0.7284], ["O", 0.7623, 0.7651, 0.683], ["Si", 0.4802, 0.8715, 0.8601], ["N", 0.6622, 0.9277, 0.7785], ["Si", 0.6939, 0.9606, 0.7451], ["Mg", 0.855, 0.1907, 0.705], ["O", 0.1142, 0.1563, 0.827], ["O", 0.4908, 0.3954, 0.9023], ["Mg", 0.3348, 0.5215, 0.8621]]}, "definitions": "The barrier for holes is the channel's valence edge less the insulator's, and that for electrons is the insulator's conduction edge less the channel's. By our own rule, the glass's valence edge passes over one filled level for every 20 anions, which in oxides usually puts it 0.2 to 0.7 eV under the highest, and with nitrogen can put it further. Its conduction edge passes over up to as many empty levels that are spread over fewer than ten atoms.", "run_times": ["r²SCAN and HSE06 on the channel's crystal (4 atoms): 11 s on 16 vCPUs (Intel Xeon).", "melt, quench and vibrations of the glass with PET-MAD, 6 runs (127 atoms): 1,802 to 2,136 s each on 4 vCPUs (AMD EPYC, Intel Xeon).", "r²SCAN relaxation of the glass in the DFT code, 6 runs (127 atoms): 93 to 500 s each on 16 vCPUs (AMD EPYC, Intel Xeon).", "levels of the glass in the DFT code, once with HSE06 and twice with dielectric-dependent PBE0, 6 runs (127 atoms): 211 to 695 s each on 16 vCPUs (AMD EPYC, Intel Xeon).", "melt and quench of the insulator on the channel with PET-MAD, 10 runs (312 atoms): 674 to 1,185 s each on 16 vCPUs (AMD EPYC, Intel Xeon).", "r²SCAN relaxation of the stack in the DFT code, 10 runs (402 atoms): 386 to 932 s each on 16 vCPUs (AMD EPYC, Intel Xeon)."]}